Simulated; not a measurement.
{"series": "adsorption of a growth species, as the reaction changes (crystal: InN; face: (10-10); cover: none)", "what_changes": "the reaction", "about": "These values are gathered from the members' own records, and the series may have further members that aren't given here. A pair of members is compared in the methods that have both. The methods disagree on it if two put it in opposite orders, each by more than any stated margin, and it's otherwise too close to tell if one is within that margin. Signs are counted likewise. A percentage is null where the mean size is within the margin. Agreement between methods doesn't show that they're right.", "quantities": [{"quantity": "the adsorption energy, in eV", "methods_and_checks": ["Plane-wave PAW DFT on slabs in the DFT code, with no zero-point terms. A learned potential proposed the structures, r²SCAN+rVV10 converged them, and any other method is a single point on those. This sort of step hasn't been checked against measurements. Where 17 of our saddles' energies from the gas were set against experiments, mostly for small molecules on silicon and metals, r²SCAN+rVV10 was off by 0.38 eV on average (70% of their mean size), and too low in 16. On the same structures the error was 0.30 eV (55%) in rev-vdW-DF2, 0.28 eV (51%) in RPBE. RPBE has no dispersion term, so can put a state that dispersion binds, as it does a large adsorbed molecule, far too high. The methods' agreement is therefore also counted without it."], "members": [{"member": "AlCH₃(g) → AlCH₃*", "note": "Its own record lists a doubt. It opens a bond of the surface's as it binds.", "r²SCAN+rVV10": -4.48, "HSE06-D3(BJ)": -4.37, "rev-vdW-DF2": -4.2, "RPBE": -3.86}, {"member": "GaCH₃(g) → GaCH₃*", "r²SCAN+rVV10": -3.03, "HSE06-D3(BJ)": -3.02, "rev-vdW-DF2": -2.63, "RPBE": -2.15}, {"member": "GaCl(g) → GaCl*", "r²SCAN+rVV10": -2.38, "HSE06-D3(BJ)": -2.45, "rev-vdW-DF2": -1.99, "RPBE": -1.4}, {"member": "GaH(g) → GaH*", "r²SCAN+rVV10": -3.05, "HSE06-D3(BJ)": -3.0, "rev-vdW-DF2": -2.62, "RPBE": -2.22}, {"member": "InCH₃(g) → InCH₃*", "r²SCAN+rVV10": -2.65, "HSE06-D3(BJ)": -2.67, "rev-vdW-DF2": -2.28, "RPBE": -1.74}], "agreement": {"margin": 0.03, "all methods but RPBE": {"on_each_member's_sign": {"agree": 5, "disagree": 0}, "on_each_pair's_order": {"agree": 9, "disagree": 0, "too_close_to_tell": 1}}, "all methods": {"on_each_member's_sign": {"agree": 5, "disagree": 0}, "on_each_pair's_order": {"agree": 9, "disagree": 0, "too_close_to_tell": 1}}, "HSE06-D3(BJ) against r²SCAN+rVV10": {"on_each_member's_sign": {"agree": 5, "disagree": 0}, "on_each_pair's_order": {"agree": 9, "disagree": 0, "too_close_to_tell": 1}, "mean_difference": 0.016, "mean_absolute_difference_as_percent_of_the_mean_size": 1.7, "mean_absolute_difference_in_changes_between_members_as_percent_of_their_mean_size": 9.3}, "rev-vdW-DF2 against r²SCAN+rVV10": {"on_each_member's_sign": {"agree": 5, "disagree": 0}, "on_each_pair's_order": {"agree": 9, "disagree": 0, "too_close_to_tell": 1}, "mean_difference": 0.374, "mean_absolute_difference_as_percent_of_the_mean_size": 12.0, "mean_absolute_difference_in_changes_between_members_as_percent_of_their_mean_size": 7.2}, "RPBE against r²SCAN+rVV10": {"on_each_member's_sign": {"agree": 5, "disagree": 0}, "on_each_pair's_order": {"agree": 9, "disagree": 0, "too_close_to_tell": 1}, "mean_difference": 0.844, "mean_absolute_difference_as_percent_of_the_mean_size": 27.1, "mean_absolute_difference_in_changes_between_members_as_percent_of_their_mean_size": 17.4}}}]}